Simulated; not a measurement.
{"series": "the step X–H + H on an anion → bare X + H₂, in a cell of charge +1 (X is the site's own atom), at the dangling bonds in a stack of SiO₂ on strained Si₀.₇₅Ge₀.₂₅(110)", "what_changes": "the site", "about": "These values are gathered from the members' own records, and the series may have further members that aren't given here. A pair of members is compared in the methods that have both. The methods disagree on it if two put it in opposite orders, each by more than any stated margin, and it's otherwise too close to tell if one is within that margin. Signs are counted likewise. A percentage is null where the mean size is within the margin. Agreement between methods doesn't show that they're right.", "quantities": [{"quantity": "the barrier from the start, in eV", "methods_and_checks": ["Plane-wave PAW DFT, with waves that fade out about a cutoff of 510 eV and end at 561, the one k-point (¼, ¼, ¼) and 0.01 eV of Gaussian smearing. A learned potential proposed each route, and r²SCAN and HSE06 each relaxed its ends and its elastic band, unless a member's note says otherwise. The other hybrids are single points on HSE06's path, and the other functionals on r²SCAN's. Each member has its own lowest route, so the partner atoms can differ, as well as what the series changes. A route has a start and an end. Each is this route's own local minimum, with the reactants or the products side by side, and their lowest form can lie well under it. A site alone was relaxed once from the clean stack's structure, with no search for lower forms. Against 10 measured activation energies of H₂'s reaction with dangling bonds and of the H's loss, with zero-point terms, HSE06 was 0.35 eV off on average (16% of their size). That missed our marks, but beat predicting no change between like cases. The others' mean misses were: HISS 0.36 eV (17%), r²SCAN 0.39 eV (18%). At the Si and Ge of a channel, its barriers counted from H₂ in the gas were on average 0.33 eV too low (21%), and its energies to free an H atom 0.48 eV too high (18%). Some of the measured barriers count from H₂ dissolved in the oxide, which could move that first error by 0.1 eV (6%) either way. Those are all in Si, SiGe, SiC or SiO₂, and no other material's, passivant's or step's energy was checked."], "members": [{"member": "a dangling bond on Si, backed by three O, at H127, 4.3 Å into the amorphous SiO₂ from interface 2, strained Si₀.₇₅Ge₀.₂₅(110) under SiO₂", "HSE06": 0.95, "HISS": 1.06, "r²SCAN": 0.83}, {"member": "a dangling bond on Si, backed by three Si (a centre of the Pb family), at H121, 0.9 Å into the Si₀.₇₅Ge₀.₂₅ from interface 1, strained Si₀.₇₅Ge₀.₂₅(110) under SiO₂", "HSE06": 0.79, "HISS": 0.93, "r²SCAN": 0.65}, {"member": "a dangling bond on Si, backed by three Si (a centre of the Pb family), at H124, 0.7 Å into the Si₀.₇₅Ge₀.₂₅ from interface 2, strained Si₀.₇₅Ge₀.₂₅(110) under SiO₂", "note": "In HSE06 and r²SCAN the end's H₂ is stretched, so it is bound to the site and not free. In HSE06 the program warned that an end may lie above its minimum, which would make the barrier from it too low.", "HSE06": 0.53, "HISS": 0.63, "r²SCAN": 0.45}, {"member": "a dangling bond on Si, backed by two O and one Si, at H123, 1.4 Å into the amorphous SiO₂ from interface 1, strained Si₀.₇₅Ge₀.₂₅(110) under SiO₂", "HSE06": 0.44, "HISS": 0.56, "r²SCAN": 0.33}, {"member": "a dangling bond on Si, backed by two Si and one Ge, at H125, 0.8 Å into the Si₀.₇₅Ge₀.₂₅ from interface 2, strained Si₀.₇₅Ge₀.₂₅(110) under SiO₂", "note": "In HSE06 and r²SCAN the end's H₂ is stretched, so it is bound to the site and not free. In r²SCAN another route's start, with the reactants placed otherwise, lies 0.07 eV under this one's, so the barrier from there is that much higher.", "HSE06": 0.54, "HISS": 0.65, "r²SCAN": 0.43}], "agreement": {"margin": 0.05, "all methods": {"on_each_member's_sign": {"agree": 5, "disagree": 0}, "on_each_pair's_order": {"agree": 9, "disagree": 0, "too_close_to_tell": 1}}, "HISS against HSE06": {"on_each_member's_sign": {"agree": 5, "disagree": 0}, "on_each_pair's_order": {"agree": 9, "disagree": 0, "too_close_to_tell": 1}, "mean_difference": 0.116, "mean_absolute_difference_as_percent_of_the_mean_size": 17.8, "mean_absolute_difference_in_changes_between_members_as_percent_of_their_mean_size": 7.0}, "r²SCAN against HSE06": {"on_each_member's_sign": {"agree": 5, "disagree": 0}, "on_each_pair's_order": {"agree": 9, "disagree": 0, "too_close_to_tell": 1}, "mean_difference": -0.112, "mean_absolute_difference_as_percent_of_the_mean_size": 17.2, "mean_absolute_difference_in_changes_between_members_as_percent_of_their_mean_size": 10.2}}}, {"quantity": "the reverse barrier, in eV", "methods_and_checks": ["Plane-wave PAW DFT, with waves that fade out about a cutoff of 510 eV and end at 561, the one k-point (¼, ¼, ¼) and 0.01 eV of Gaussian smearing. A learned potential proposed each route, and r²SCAN and HSE06 each relaxed its ends and its elastic band, unless a member's note says otherwise. The other hybrids are single points on HSE06's path, and the other functionals on r²SCAN's. Each member has its own lowest route, so the partner atoms can differ, as well as what the series changes. A route has a start and an end. Each is this route's own local minimum, with the reactants or the products side by side, and their lowest form can lie well under it. A site alone was relaxed once from the clean stack's structure, with no search for lower forms. Against 10 measured activation energies of H₂'s reaction with dangling bonds and of the H's loss, with zero-point terms, HSE06 was 0.35 eV off on average (16% of their size). That missed our marks, but beat predicting no change between like cases. The others' mean misses were: HISS 0.36 eV (17%), r²SCAN 0.39 eV (18%). At the Si and Ge of a channel, its barriers counted from H₂ in the gas were on average 0.33 eV too low (21%), and its energies to free an H atom 0.48 eV too high (18%). Some of the measured barriers count from H₂ dissolved in the oxide, which could move that first error by 0.1 eV (6%) either way. Those are all in Si, SiGe, SiC or SiO₂, and no other material's, passivant's or step's energy was checked."], "members": [{"member": "a dangling bond on Si, backed by three O, at H127, 4.3 Å into the amorphous SiO₂ from interface 2, strained Si₀.₇₅Ge₀.₂₅(110) under SiO₂", "HSE06": 0.18, "HISS": 0.27, "r²SCAN": 0.14}, {"member": "a dangling bond on Si, backed by three Si (a centre of the Pb family), at H121, 0.9 Å into the Si₀.₇₅Ge₀.₂₅ from interface 1, strained Si₀.₇₅Ge₀.₂₅(110) under SiO₂", "HSE06": 0.38, "HISS": 0.44, "r²SCAN": 0.41}, {"member": "a dangling bond on Si, backed by three Si (a centre of the Pb family), at H124, 0.7 Å into the Si₀.₇₅Ge₀.₂₅ from interface 2, strained Si₀.₇₅Ge₀.₂₅(110) under SiO₂", "note": "In HSE06 and r²SCAN the end's H₂ is stretched, so it is bound to the site and not free. In HSE06 the program warned that an end may lie above its minimum, which would make the barrier from it too low.", "HSE06": 0.11, "HISS": 0.15, "r²SCAN": 0.12}, {"member": "a dangling bond on Si, backed by two O and one Si, at H123, 1.4 Å into the amorphous SiO₂ from interface 1, strained Si₀.₇₅Ge₀.₂₅(110) under SiO₂", "HSE06": 0.33, "HISS": 0.41, "r²SCAN": 0.31}, {"member": "a dangling bond on Si, backed by two Si and one Ge, at H125, 0.8 Å into the Si₀.₇₅Ge₀.₂₅ from interface 2, strained Si₀.₇₅Ge₀.₂₅(110) under SiO₂", "note": "In HSE06 and r²SCAN the end's H₂ is stretched, so it is bound to the site and not free. In r²SCAN another route's start, with the reactants placed otherwise, lies 0.07 eV under this one's, so the barrier from there is that much higher.", "HSE06": 0.21, "HISS": 0.27, "r²SCAN": 0.17}], "agreement": {"margin": 0.05, "all methods": {"on_each_member's_sign": {"agree": 5, "disagree": 0}, "on_each_pair's_order": {"agree": 6, "disagree": 0, "too_close_to_tell": 4}}, "HISS against HSE06": {"on_each_member's_sign": {"agree": 5, "disagree": 0}, "on_each_pair's_order": {"agree": 8, "disagree": 0, "too_close_to_tell": 2}, "mean_difference": 0.066, "mean_absolute_difference_as_percent_of_the_mean_size": 27.3, "mean_absolute_difference_in_changes_between_members_as_percent_of_their_mean_size": 17.4}, "r²SCAN against HSE06": {"on_each_member's_sign": {"agree": 5, "disagree": 0}, "on_each_pair's_order": {"agree": 6, "disagree": 0, "too_close_to_tell": 4}, "mean_difference": -0.012, "mean_absolute_difference_as_percent_of_the_mean_size": 11.6, "mean_absolute_difference_in_changes_between_members_as_percent_of_their_mean_size": 27.5}}}, {"quantity": "the reaction energy, in eV", "methods_and_checks": ["Plane-wave PAW DFT, with waves that fade out about a cutoff of 510 eV and end at 561, the one k-point (¼, ¼, ¼) and 0.01 eV of Gaussian smearing. A learned potential proposed each route, and r²SCAN and HSE06 each relaxed its ends and its elastic band, unless a member's note says otherwise. The other hybrids are single points on HSE06's path, and the other functionals on r²SCAN's. Each member has its own lowest route, so the partner atoms can differ, as well as what the series changes. A route has a start and an end. Each is this route's own local minimum, with the reactants or the products side by side, and their lowest form can lie well under it. A site alone was relaxed once from the clean stack's structure, with no search for lower forms. Against 10 measured activation energies of H₂'s reaction with dangling bonds and of the H's loss, with zero-point terms, HSE06 was 0.35 eV off on average (16% of their size). That missed our marks, but beat predicting no change between like cases. The others' mean misses were: HISS 0.36 eV (17%), r²SCAN 0.39 eV (18%). At the Si and Ge of a channel, its barriers counted from H₂ in the gas were on average 0.33 eV too low (21%), and its energies to free an H atom 0.48 eV too high (18%). Some of the measured barriers count from H₂ dissolved in the oxide, which could move that first error by 0.1 eV (6%) either way. Those are all in Si, SiGe, SiC or SiO₂, and no other material's, passivant's or step's energy was checked."], "members": [{"member": "a dangling bond on Si, backed by three O, at H127, 4.3 Å into the amorphous SiO₂ from interface 2, strained Si₀.₇₅Ge₀.₂₅(110) under SiO₂", "HSE06": 0.76, "HISS": 0.79, "r²SCAN": 0.69}, {"member": "a dangling bond on Si, backed by three Si (a centre of the Pb family), at H121, 0.9 Å into the Si₀.₇₅Ge₀.₂₅ from interface 1, strained Si₀.₇₅Ge₀.₂₅(110) under SiO₂", "HSE06": 0.41, "HISS": 0.49, "r²SCAN": 0.25}, {"member": "a dangling bond on Si, backed by three Si (a centre of the Pb family), at H124, 0.7 Å into the Si₀.₇₅Ge₀.₂₅ from interface 2, strained Si₀.₇₅Ge₀.₂₅(110) under SiO₂", "note": "In HSE06 and r²SCAN the end's H₂ is stretched, so it is bound to the site and not free. In HSE06 the program warned that an end may lie above its minimum, which would make the barrier from it too low.", "HSE06": 0.41, "HISS": 0.47, "r²SCAN": 0.33}, {"member": "a dangling bond on Si, backed by two O and one Si, at H123, 1.4 Å into the amorphous SiO₂ from interface 1, strained Si₀.₇₅Ge₀.₂₅(110) under SiO₂", "HSE06": 0.11, "HISS": 0.15, "r²SCAN": 0.02}, {"member": "a dangling bond on Si, backed by two Si and one Ge, at H125, 0.8 Å into the Si₀.₇₅Ge₀.₂₅ from interface 2, strained Si₀.₇₅Ge₀.₂₅(110) under SiO₂", "note": "In HSE06 and r²SCAN the end's H₂ is stretched, so it is bound to the site and not free. In r²SCAN another route's start, with the reactants placed otherwise, lies 0.07 eV under this one's, so the barrier from there is that much higher.", "HSE06": 0.34, "HISS": 0.38, "r²SCAN": 0.26}], "agreement": {"margin": 0.05, "all methods": {"on_each_member's_sign": {"agree": 4, "disagree": 0, "too_close_to_tell": 1}, "on_each_pair's_order": {"agree": 8, "disagree": 0, "too_close_to_tell": 2}}, "HISS against HSE06": {"on_each_member's_sign": {"agree": 5, "disagree": 0}, "on_each_pair's_order": {"agree": 9, "disagree": 0, "too_close_to_tell": 1}, "mean_difference": 0.05, "mean_absolute_difference_as_percent_of_the_mean_size": 12.3, "mean_absolute_difference_in_changes_between_members_as_percent_of_their_mean_size": 8.8}, "r²SCAN against HSE06": {"on_each_member's_sign": {"agree": 4, "disagree": 0, "too_close_to_tell": 1}, "on_each_pair's_order": {"agree": 8, "disagree": 0, "too_close_to_tell": 2}, "mean_difference": -0.096, "mean_absolute_difference_as_percent_of_the_mean_size": 23.6, "mean_absolute_difference_in_changes_between_members_as_percent_of_their_mean_size": 13.9}}}]}